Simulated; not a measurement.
{"property": "core-level binding energies and their shifts (XPS)", "surface": "bare Pd(111)", "species": "SiH(NMe2)3 (tris(dimethylamino)silane), after a reaction on the surface. It is split into C6H18N3Si (bonded to the surface's Pd) and H (bonded to the surface's Pd). Within the adsorbate 1 Si–H bond opened.", "structure_from": "r²SCAN+rVV10 in our DFT code relaxed it, after a search with a learned potential. That search was for the whole adsorbate and met this product on the way, so other products may lie lower, and the barrier to it wasn't calculated. In that functional it lies at -3.27 eV from the clean slab and the free adsorbate.", "series": ["Core levels of the products of the adsorption of the dimethylaminosilanes on bare Pd(111), changing the number of amino groups", "Core levels of the products of the adsorption of SiH(NMe2)3 on the close-packed faces of bare metals, changing the metal"], "slab": "The slab was cut from the bulk crystal, with 4 atomic layers. The lowest 2 are held at the bulk's places. Here its cell has 64 Pd, Si, 19 H, 6 C and 3 N in all, on 1.05 nm², which makes 0.95 of the added species per nm².", "definition": "A binding energy is the energy that takes one electron out of that atom's core shell, with the other electrons relaxed and the nuclei held, as in the main line of an X-ray photoelectron spectrum (XPS). It counts from the Fermi level. For a shift from a gas, the clean face's work function is added. A shift is this line less the other, so that a positive one is a higher binding energy. Its initial-state part is the change in the depth of the shell's Kohn–Sham level without a hole, and its final-state part is the rest, which is negative where the hole is better screened. Satellites, multiplets and vibrations are left out.", "method": "Plane-wave PAW DFT in VASP 6.6.1, in r²SCAN, RPBE and PBEsol, all on that one structure, with a cutoff of 450 eV, real-space projectors, Gaussian smearing of 0.15 eV, a shifted 3×3 mesh, and the Coulomb kernel cut off across the vacuum. The PAW files are Pd, Si_GW, H, C and N_GW. Each energy is the difference of two self-consistent total energies, with and without the hole (ΔSCF). The hole is spherical and has no spin, and the rest of the core is frozen. The runs have no spin. The electron goes to the Fermi level. Our own classical correction, for a charge and its mirror image with the calculated dipole, takes out the repulsion of the hole's periodic images. Charges are Bader's, from critic2, and count the hole's own. They're only a rough guide to a shift, since a hole makes its atom's basin swell, and the border between two atoms of one element moves easily. So a species' gain of Bader electrons overstates what the hole draws from the slab, most of all where its atom is bonded to the surface. A bond here is a distance within about 0.4 Å of the sum of two covalent radii. For H that is 0.3 Å, so a line's fragment may be named without an H that bridges to the surface.", "scale": "The calculation gives only differences, so each functional is made to match one measured line of each element, which no shift depends on: Si 2p3/2 at 107.1 eV in SiH4 gas (our estimate from the 107.3 eV that Ozaki et al., 2016 give for Si 2p, which we take for the doublet's centre); N 1s at 405.52 eV in NH3 gas (as given by Jana and Herbert, 2023); C 1s at 290.84 eV in CH4 gas (as given by Wang and Chong, 2025); Pd 3d5/2 at 335.08 eV from the Fermi level in palladium (as given by NIST Technical Note 1289).", "known_errors": "Our lab check was on faces of metals, clean and with atoms or small molecules. r²SCAN missed 19 measured shifts of the substrate's own top atoms by 0.07 eV on average, or 20% of their mean size (RPBE by 0.06 eV and PBEsol by 0.06 eV), and by 0.1 at most, and had the right sign in 15 of the 15 of 0.2 eV or more. It missed 34 binding energies by 0.20 eV on average, or 0.05% (RPBE by 0.26 eV and PBEsol by 0.27 eV), and by 0.7 at most. In a change of those from one species or surface to another it missed by 0.29 eV, or 23% of the changes' mean size. That met our own marks. It had no case like this one, with such a species on this sort of substrate, so these values' errors may be larger. On the molecules by which we chose the PAW files, r²SCAN's shifts differed on average from those of all-electron PySCF, whose whole core relaxes, by 0.18 eV for Si (7%; 6 molecules; 0.11 eV in the final-state part alone), 0.04 eV for N (1%; 8 molecules; 0.02 eV in the final-state part alone), 0.05 eV for C (1%; 10 molecules; 0.03 eV in the final-state part alone) and 0.12 eV for Pd (in a shift of only 0.0; 2 molecules; 0.01 eV in the final-state part alone). In tests on Al, Cu or Ru, a line moved by 0.02 eV on average and 0.07 at most with the holes twice as far apart, at the same coverage (6 holes, in PBEsol); by 0.01 eV on average and 0.02 at most with a finer k-mesh (6 holes, in PBEsol); by 0.04 eV on average and 0.14 at most with a cutoff of 600 eV and exact projectors (6 holes, in r²SCAN). At the top of a tall species the holes' distance moved one by 0.11 eV. No thicker slab of a metal was tested. No shift of a surface species from a free molecule was checked against measurements, and such a one also has the error of the face's vacuum level. The lines are for this coverage, and include the field of the species in the other cells. In three PBEsol tests outside metals, a quarter of the coverage moved a line by 0.14 to 0.37 eV, or 14 to 27% of the species' change to the vacuum level. A line also depends on its structure: bonds 0.02 Å shorter moved one molecule's Hf 4f by 0.22 eV.", "substrate": {"about": "Its own lines are of a hole in a supercell of 64 atoms of the bulk crystal, at the slab's calculated lattice. The scales' crystals have lattices of their own, so even a pure metal's line can differ a little from the one that sets its scale.", "binding_energy_eV": {"Pd 3d5/2": {"r²SCAN": 335.09, "RPBE": 335.09, "PBEsol": 335.09}}, "clean_face's_work_function_eV": {"r²SCAN": 5.28, "RPBE": 5.08, "PBEsol": 5.4}, "work_function_with_the_species_in_r²SCAN_eV": 3.66}, "lines": [{"line": "Si 2p3/2", "atom": "Si1", "which_is": "Si in C6H18N3Si, bonded to 3 N, and to 2 Pd of the surface", "atoms_like_it_with_itself": 1, "bond_lengths_ang": {"N": [1.73, 1.82, 1.82], "surface Pd": [2.31, 2.61]}, "height_over_the_clean_face's_outermost_heavy_atom_ang": 2.1, "binding_energy_eV": {"r²SCAN": 100.85, "RPBE": 100.84, "PBEsol": 100.82}, "shifts": [{"from": "free SiH(NMe2)3's Si bonded to H and 3 N", "eV": {"r²SCAN": -0.03, "RPBE": -0.14, "PBEsol": 0.13}, "initial-state_part_in_r²SCAN_eV": 2.65, "final-state_part_in_r²SCAN_eV": -2.68}], "in_r²SCAN": {"bader_charge_without_and_with_the_hole_e": [2.57, 2.03], "species'_gain_of_bader_electrons_with_the_hole": 1.18, "correction_for_the_hole's_images_already_included_eV": -0.01}}, {"line": "N 1s", "atom": "N2", "which_is": "N in C6H18N3Si, bonded to 2 C and Si, and to Pd of the surface", "atoms_like_it_with_itself": 2, "bond_lengths_ang": {"C": [1.47, 1.48], "Si": [1.82], "surface Pd": [2.2]}, "height_over_the_clean_face's_outermost_heavy_atom_ang": 2.3, "binding_energy_eV": {"r²SCAN": 398.62, "RPBE": 398.64, "PBEsol": 398.77}, "shifts": [{"from": "free SiH(NMe2)3's N bonded to 2 C and Si", "eV": {"r²SCAN": 0.15, "RPBE": 0.02, "PBEsol": 0.25}, "initial-state_part_in_r²SCAN_eV": 3.12, "final-state_part_in_r²SCAN_eV": -2.97}], "in_r²SCAN": {"bader_charge_without_and_with_the_hole_e": [-1.41, -1.29], "species'_gain_of_bader_electrons_with_the_hole": 0.7, "correction_for_the_hole's_images_already_included_eV": -0.02}}, {"line": "C 1s", "atom": "C3", "which_is": "C in C6H18N3Si, bonded to 3 H and N", "atoms_like_it_with_itself": 1, "bond_lengths_ang": {"H": [1.09, 1.1, 1.1], "N": [1.45]}, "height_over_the_clean_face's_outermost_heavy_atom_ang": 3.3, "binding_energy_eV": {"r²SCAN": 285.25, "RPBE": 285.24, "PBEsol": 285.14}, "shifts": [{"from": "free SiH(NMe2)3's C bonded to 3 H and N", "eV": {"r²SCAN": -0.61, "RPBE": -0.74, "PBEsol": -0.58}, "initial-state_part_in_r²SCAN_eV": 1.3, "final-state_part_in_r²SCAN_eV": -1.91}], "in_r²SCAN": {"bader_charge_without_and_with_the_hole_e": [0.39, -0.77], "species'_gain_of_bader_electrons_with_the_hole": 0.52, "correction_for_the_hole's_images_already_included_eV": -0.09}}, {"line": "C 1s", "atom": "C4", "which_is": "C in C6H18N3Si, bonded to 3 H and N", "atoms_like_it_with_itself": 5, "bond_lengths_ang": {"H": [1.09, 1.1, 1.1], "N": [1.45]}, "height_over_the_clean_face's_outermost_heavy_atom_ang": 4.7, "doubt": "With a hole in every cell the work function is under 2 eV, so the species probably draws too many electrons. In one such test, putting the holes twice as far apart cut those by 30%, and the line by 0.11 eV. The hole draws much of an electron from the slab, although it lies over 4 Å above the surface. That state may be weak in a spectrum, whose main line would then lie higher.", "binding_energy_eV": {"r²SCAN": 286.1, "RPBE": 286.09, "PBEsol": 286.0}, "shifts": [{"from": "free SiH(NMe2)3's C bonded to 3 H and N", "eV": {"r²SCAN": 0.25, "RPBE": 0.11, "PBEsol": 0.29}, "initial-state_part_in_r²SCAN_eV": 1.81, "final-state_part_in_r²SCAN_eV": -1.56}], "in_r²SCAN": {"bader_charge_without_and_with_the_hole_e": [0.39, -0.75], "species'_gain_of_bader_electrons_with_the_hole": 0.67, "range_of_the_like_atoms'_initial-state_shifts_from_this_one_eV": [-0.1, 0.02], "correction_for_the_hole's_images_already_included_eV": -0.18}}, {"line": "N 1s", "atom": "N5", "which_is": "N in C6H18N3Si, bonded to 2 C and Si", "atoms_like_it_with_itself": 1, "bond_lengths_ang": {"C": [1.45, 1.45], "Si": [1.73]}, "height_over_the_clean_face's_outermost_heavy_atom_ang": 3.4, "binding_energy_eV": {"r²SCAN": 398.25, "RPBE": 398.27, "PBEsol": 398.36}, "shifts": [{"from": "free SiH(NMe2)3's N bonded to 2 C and Si", "eV": {"r²SCAN": -0.22, "RPBE": -0.35, "PBEsol": -0.15}, "initial-state_part_in_r²SCAN_eV": 1.69, "final-state_part_in_r²SCAN_eV": -1.91}], "in_r²SCAN": {"bader_charge_without_and_with_the_hole_e": [-1.54, -1.32], "species'_gain_of_bader_electrons_with_the_hole": 0.68, "correction_for_the_hole's_images_already_included_eV": -0.1}}, {"line": "Pd 3d5/2", "atom": "Pd6", "which_is": "surface Pd bonded to 9 Pd, and to N and Si of the species", "atoms_like_it_with_itself": 1, "bond_lengths_ang": {"Pd": "2.73 to 2.86", "species N": [2.2], "species Si": [2.61]}, "height_over_the_clean_face's_outermost_heavy_atom_ang": 0.1, "binding_energy_eV": {"r²SCAN": 335.54, "RPBE": 335.5, "PBEsol": 335.5}, "shifts": [{"from": "the substrate's own line", "eV": {"r²SCAN": 0.46, "RPBE": 0.41, "PBEsol": 0.41}, "initial-state_part_in_r²SCAN_eV": 0.4, "final-state_part_in_r²SCAN_eV": 0.06}], "in_r²SCAN": {"bader_charge_without_and_with_the_hole_e": [0.06, 0.22], "correction_for_the_hole's_images_already_included_eV": 0.0}}, {"line": "Pd 3d5/2", "atom": "Pd7", "which_is": "surface Pd bonded to H and 9 Pd", "atoms_like_it_with_itself": 2, "bond_lengths_ang": {"H": [1.79], "Pd": "2.70 to 2.83"}, "height_over_the_clean_face's_outermost_heavy_atom_ang": 0.0, "binding_energy_eV": {"r²SCAN": 335.13, "RPBE": 335.09, "PBEsol": 335.08}, "shifts": [{"from": "the substrate's own line", "eV": {"r²SCAN": 0.05, "RPBE": 0.01, "PBEsol": -0.01}, "initial-state_part_in_r²SCAN_eV": -0.28, "final-state_part_in_r²SCAN_eV": 0.33}], "in_r²SCAN": {"bader_charge_without_and_with_the_hole_e": [0.0, 0.19], "correction_for_the_hole's_images_already_included_eV": 0.0}}, {"line": "Pd 3d5/2", "atom": "Pd8", "which_is": "surface Pd bonded to H and 9 Pd, and to Si of the species", "atoms_like_it_with_itself": 1, "bond_lengths_ang": {"H": [1.83], "Pd": "2.76 to 2.85", "species Si": [2.31]}, "height_over_the_clean_face's_outermost_heavy_atom_ang": 0.1, "binding_energy_eV": {"r²SCAN": 336.13, "RPBE": 336.02, "PBEsol": 335.96}, "shifts": [{"from": "the substrate's own line", "eV": {"r²SCAN": 1.04, "RPBE": 0.94, "PBEsol": 0.88}, "initial-state_part_in_r²SCAN_eV": 0.4, "final-state_part_in_r²SCAN_eV": 0.64}], "in_r²SCAN": {"bader_charge_without_and_with_the_hole_e": [-0.32, -0.04], "correction_for_the_hole's_images_already_included_eV": 0.0}}, {"line": "Pd 3d5/2", "atom": "Pd9", "which_is": "surface Pd bonded to 9 Pd, and to N of the species", "atoms_like_it_with_itself": 1, "bond_lengths_ang": {"Pd": "2.73 to 2.86", "species N": [2.22]}, "height_over_the_clean_face's_outermost_heavy_atom_ang": 0.1, "binding_energy_eV": {"r²SCAN": 335.4, "RPBE": 335.37, "PBEsol": 335.38}, "shifts": [{"from": "the substrate's own line", "eV": {"r²SCAN": 0.32, "RPBE": 0.28, "PBEsol": 0.29}, "initial-state_part_in_r²SCAN_eV": 0.28, "final-state_part_in_r²SCAN_eV": 0.04}], "in_r²SCAN": {"bader_charge_without_and_with_the_hole_e": [0.08, 0.24], "correction_for_the_hole's_images_already_included_eV": 0.0}}], "agreement_of_the_functionals": {"shifts_whose_sign_they_agree_on": 6, "shifts_whose_sign_they_disagree_on": 1, "other_shifts_within_0.1_eV_of_zero_in_one_or_more": 2, "their_mean_span": "0.15 eV, or 43% of the shifts' mean size"}, "clean_face's_top_atoms'_binding_energies_in_r²SCAN_eV": ["Pd bonded to 9 Pd, 0.0 Å deep: 334.83", "Pd bonded to 12 Pd, 2.2 Å deep: 335.02"], "structure": {"about": "In Å, with z along the outward normal. The atoms with lines are numbered, and the rest of the species and the slab's nearest atoms follow.", "cell_ang": [[11.004, 0.0, 0.0], [-5.502, 9.529, 0.0], [0.0, 0.0, 23.0]], "atoms": ["Si1 0.00 0.00 0.00", "N2 -0.17 -1.80 0.25", "C3 2.35 0.99 1.28", "C4 0.51 0.33 2.67", "N5 0.98 0.53 1.31", "Pd6 -0.26 -1.72 -1.95", "Pd7 -0.29 3.16 -2.06", "Pd8 1.07 0.69 -1.92", "Pd9 -1.70 0.75 -1.94", "C -1.47 2.18 0.80", "N -1.60 0.81 0.27", "C -2.83 0.23 0.83", "H -2.33 2.78 0.47", "H -0.56 2.66 0.44", "H -1.45 2.16 1.90", "H -3.11 -0.68 0.30", "H -3.65 0.94 0.69", "H -2.72 0.03 1.90", "H -0.52 -0.06 2.67", "H 0.51 1.27 3.24", "H 1.14 -0.39 3.21", "H 2.46 1.97 1.77", "H 2.70 1.10 0.24", "H 3.02 0.28 1.78", "C -1.28 -2.56 0.81", "C 1.09 -2.39 0.75", "H -1.38 -2.38 1.89", "H -1.09 -3.63 0.65", "H -2.22 -2.33 0.31", "H 1.96 -1.85 0.36", "H 1.11 -2.36 1.85", "H 1.16 -3.43 0.41", "H 1.12 2.40 -1.26", "Pd 2.51 -1.66 -2.07", "Pd 1.12 -4.07 -2.08", "Pd -3.06 -1.68 -2.09", "Pd 3.86 0.72 -2.05", "Pd -3.04 3.13 -2.07", "Pd -1.65 5.50 -2.06", "Pd 1.10 5.51 -2.07", "Pd -4.42 0.73 -2.07", "Pd -1.65 -4.06 -2.09", "Pd -1.65 3.90 -4.32", "Pd 1.10 3.90 -4.32", "Pd -0.29 1.52 -4.28", "Pd -3.01 1.51 -4.29", "Pd -0.27 -3.23 -4.31", "Pd 2.51 3.12 -2.04", "Pd -1.63 -0.85 -4.25", "Pd 1.09 -0.86 -4.28", "Pd 2.45 1.51 -4.29"]}, "run_times": ["the ground state of a slab in VASP, in PBEsol and then RPBE and then r²SCAN (93 atoms): 1,764 s on 16 vCPUs (AMD EPYC).", "a core hole of a slab in VASP, in PBEsol and then RPBE and then r²SCAN, 9 runs (93 atoms): 1,625 to 3,300 s each on 16 vCPUs (AMD EPYC, Intel Xeon)."]}